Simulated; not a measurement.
{"formula": "Y2Ti2SiO9", "space_group": "C2/m", "property": "electronic permittivity and Born charges", "method": {"name": "HSE06 perturbation theory, with the ions held, on the structure from r²SCAN", "program": "dft", "known_error": "In our tests of HSE06 on 19 crystals without moments, the electronic permittivity was typically 2% from the measured one, and at worst 35% too low."}, "notes": ["The indices and the reflectance, at normal incidence, hold well below the gap and above the vibrations, and the polarisability is by Clausius and Mossotti's relation. A single permittivity is a mean over directions, and the single index and the reflectance follow from the mean electronic permittivity. The principal indices are listed lowest first, and the birefringence is their spread.", "Tensors have x along a and y in the plane of a and b, and a Born tensor is that of the atom at its site's listed position, with a row for each direction of the field. An element's sites are numbered in the structure's order.", "The structure's stability wasn't tested in HSE06.", "The remaining notes are on the crystal's structure and ground state.", "In a wide-gap oxide of Ti, V, Nb, Ta, Mo or W, the gap in r²SCAN is typically 0 to 15% below the measured edge of absorption, by our tests."], "structure": {"cell": {"a": 16.474, "b": 5.674, "c": 7.399, "beta": 111.08}, "sites": [["Y", "4i", 0.1045, 0, 0.6714], ["Y", "4i", 0.2139, 0, 0.3085], ["Ti", "4g", 0, 0.2412, 0], ["Ti", "4i", 0.4165, 0, 0.5454], ["Si", "4i", 0.3313, 0, 0.0046], ["O", "4h", 0, 0.2698, 0.5], ["O", "4i", 0.0112, 0, 0.1815], ["O", "4i", 0.2316, 0, 0.8721], ["O", "4i", 0.3454, 0, 0.2329], ["O", "4i", 0.4794, 0, 0.8119], ["O", "8j", 0.1256, 0.2591, 0.0485], ["O", "8j", 0.1636, 0.2525, 0.4842]], "relaxed_in": "r²SCAN", "starting_structure": "a guess, made by putting other elements into another crystal's structure, and relaxing or resizing it with learned potentials"}, "values": {"electronic_permittivity": 4.12, "refractive_index": 2.03, "principal_refractive_indices": [1.964, 2.046, 2.076], "birefringence": 0.112, "reflectance_below_the_gap": 0.115, "electronic_polarisability_Å3_per_formula_unit": 19.6, "electronic_permittivity_tensor": [[4.14, 0, 0.11], [0, 4.31, 0], [0.11, 0, 3.9]], "born_charges_e": [{"site": "Y1", "mean": 4.03, "tensor": [[4.01, 0, 0.49], [0, 4.08, 0], [0.07, 0, 3.99]]}, {"site": "Y2", "mean": 4.08, "tensor": [[4.63, 0, 0.21], [0, 3.81, 0], [0.32, 0, 3.79]]}, {"site": "Ti1", "mean": 5.1, "tensor": [[4.45, 0, 0.14], [0, 6.76, 0], [-0.04, 0, 4.08]]}, {"site": "Ti2", "mean": 5.2, "tensor": [[5.27, 0, 0.27], [0, 4.97, 0], [0.52, 0, 5.36]]}, {"site": "Si", "mean": 3.67, "tensor": [[4.05, 0, -0.1], [0, 3.36, 0], [0.11, 0, 3.62]]}, {"site": "O1", "mean": -2.66, "tensor": [[-3.3, 0, -0.04], [0, -2.92, 0], [0.1, 0, -1.75]]}, {"site": "O2", "mean": -2.39, "tensor": [[-1.48, 0, 0.42], [0, -3.53, 0], [0.47, 0, -2.17]]}, {"site": "O3", "mean": -2.31, "tensor": [[-3.03, 0, -1.13], [0, -1.53, 0], [-1.08, 0, -2.39]]}, {"site": "O4", "mean": -2.25, "tensor": [[-2.03, 0, 0.28], [0, -1.54, 0], [0.22, 0, -3.16]]}, {"site": "O5", "mean": -2.89, "tensor": [[-1.13, 0, -0.12], [0, -3.09, 0], [-0.3, 0, -4.46]]}, {"site": "O6", "mean": -2.23, "tensor": [[-2.93, -0.43, -0.2], [-0.45, -2.11, 0.24], [-0.17, 0.35, -1.65]]}, {"site": "O7", "mean": -2.55, "tensor": [[-2.79, 0.86, -0.01], [1.04, -3.08, -0.08], [-0.02, -0.04, -1.8]]}]}, "ground_state": {"method": "r²SCAN", "program": "dft", "energy_above_hull_meV_per_atom": 45, "magnetic_order": "none"}, "run_times": {"this_property": ["HSE06 single point (28 atoms, 9 k-points): 14 s on 16 vCPUs (Intel Xeon).", "HSE06 DFPT permittivity and Born charges with their ground state (28 atoms, 9 k-points): 6.5 min on 16 vCPUs (Intel Xeon).", "Together these used 1.8 vCPU-hours."]}}